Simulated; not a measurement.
{"formula": "Mg2Au8Sn", "space_group": "Immm", "property": "Mössbauer parameters", "of": {"nucleus": "119Sn"}, "method": {"name": "r²SCAN", "program": "dft", "known_error": "In our tests its isomer shifts missed 27 measured ones by 0.12 mm/s on average, and its splittings were typically a quarter off, and too large for tin(II)."}, "notes": ["The parameters are for atoms at rest. Velocities are for the γ ray of 23.87 keV. The splitting has the sign of eQVzz, for the excited level's tabulated quadrupole moment Q of −132 mb (Stone, IAEA, INDC(NDS)-0833, 2021).", "The isomer shift is against CaSnO₃ or SnO₂, from the density at the nucleus by a straight line that is fitted to the measured shifts of 27 sites. How well it ranks similar crystals hasn't been tested.", "Spin–orbit coupling is left out, which can move the gradients at and beside Au and Sn. In our tests it moved some heavy elements' by next to nothing, and Bi's in Bi₂Se₃ by over half."], "values": {"sites": {"Sn": {"isomer_shift_mm_per_s": 1.77, "quadrupole_splitting_mm_per_s": -1.23, "Vzz_1e21_V_per_m2": 14.6, "asymmetry": 0.32, "Vzz_axis": "along a"}}}, "structure": {"cell": {"a": 4.556, "b": 6.785, "c": 13.087}, "sites": [["Mg", "4i", 0, 0, 0.1931], ["Au", "4g", 0, 0.2082, 0], ["Au", "4j", 0.5, 0, 0.3285], ["Au", "8l", 0, 0.2884, 0.3565], ["Sn", "2c", 0.5, 0.5, 0]], "relaxed_in": "r²SCAN", "starting_structure": "a calculated one from the Alexandria database"}, "ground_state": {"method": "r²SCAN", "program": "dft", "energy_above_hull_meV_per_atom": 73, "magnetic_order": "none"}, "notes_on_the_results": {"notes": ["By Löwdin's projections, Sn's valence shell holds 1.60 s and 3.18 p electrons, of which the p orbital along the axis of Vzz holds 1.01 electrons, and the two across it 1.09 each on average. These counts move charge from anions to cations, so they compare only between sites with like neighbours, and to about 0.03 electron. In our tests an imbalance of under 0.2 electron followed the gradient poorly. In a few test crystals an s electron was worth about +3.6 mm/s of shift, and a p electron −0.4.", "The remaining notes are on the crystal's structure and ground state.", "The crystal's relaxation began in space group C2/m with 11 atoms in the primitive cell, and ended within 0.03 Å of the higher symmetry of space group Immm."]}, "run_times": {"this_property": ["r²SCAN single point with electric field gradients (11 atoms, 960 k-points): 17 s on 16 vCPUs (AMD EPYC).", "r²SCAN single point with electric field gradients (11 atoms, 480 k-points): 41 s on 4 vCPUs (Intel Xeon).", "r²SCAN single point (11 atoms, 480 k-points): 66 s on 4 vCPUs (Intel Xeon).", "Together these used 12 vCPU-minutes."]}}